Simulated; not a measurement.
{"formula": "CaLu2O4", "space_group": "Pnma", "property": "point defect", "of": {"defect": "Lu vacancy", "site": ["Lu", "4c", 0.0786, 0.25, 0.3876]}, "method": {"name": "r²SCAN supercell at one k-point, searched from several starting structures in PBEsol, corrected for its size, and set against HSE06's band edges", "program": "VASP 6.6.1, with our DFT code for the band edges and the permittivity, and pydefect 0.10.1 for the correction", "known_error": "This sort of defect wasn't checked systematically, but donors' levels deeper than 0.1 eV were 0.4 eV from measured ones on average, and anion vacancies' 0.6 eV; formation energies were 0.5 eV off for Schottky and Frenkel pairs, nearly all in halides, and a like calculation of neutral oxygen vacancies was 0.8 eV off."}, "notes": ["At a charge of −1 or above, the vacancy's holes can bond the anions around it in many ways. So further starting structures brought those anions together, or moved one towards the empty site. The most promising new structures, if any, were also relaxed in r²SCAN, and count where it finds them clearly lower. A still lower one isn't ruled out.", "Only the nearest neighbours are listed, so longer bonds may be left out.", "The remaining notes are on the crystal's structure and ground state.", "The gap in r²SCAN is typically 20 to 30% too narrow, by our tests."], "caution": "Some of these results are doubtful; see the notes after them.", "values": {"stable_charges": null, "transition_levels": null, "formation_energy_with_fermi_level_at_valence_band_top_eV": null, "formation_energy_with_fermi_level_in_mid_gap_eV": null}, "structure": {"cell": {"a": 9.692, "b": 3.285, "c": 11.549}, "sites": [["Ca", "4c", 0.2454, 0.25, 0.1489], ["Lu", "4c", 0.0769, 0.25, 0.8895], ["Lu", "4c", 0.0786, 0.25, 0.3876], ["O", "4c", 0.0781, 0.25, 0.5801], ["O", "4c", 0.2866, 0.25, 0.8185], ["O", "4c", 0.3685, 0.25, 0.5214], ["O", "4c", 0.491, 0.25, 0.2858]], "relaxed_in": "r²SCAN", "starting_structure": "a measured one from the Crystallography Open Database"}, "ground_state": {"method": "r²SCAN", "program": "our DFT code", "energy_above_hull_meV_per_atom": 32, "magnetic_order": "none"}, "notes_on_the_results": {"notes": ["Charges from +1 to −3 were calculated, in a supercell of 84 atoms whose images lie 9.7 Å apart. There, at one mean-value k-point, away from Γ, VASP relaxed 41 defect structures with PBEsol, and then, with r²SCAN, the best at each charge that the defect held. A relaxation stops, often at its first step in the second functional, once it is predicted to gain under 4 meV more in the first or 8 meV in the second, and that gain is counted. One that runs out of steps may have up to 50 meV left. The size correction (after Kumagai and Oba) uses a static permittivity of 18 to 48 by axis. Of two sites it is on the one that is lowest at a charge of −3, by 1.17 eV in PBEsol. Its other charges were started only there, and on another site its levels may differ.", "The band edges are HSE06's, by our DFT code, 5.3 eV apart. Aligned by the mean electrostatic potential, HSE06's valence-band top lies 0.94 eV below r²SCAN's, and its conduction-band bottom 0.35 eV above r²SCAN's, whose gap is 4.05 eV with the supercell's settings. Unless it is said below, a deep level stays put while those edges move, so its depth changes by that edge's shift.", "The defect's levels aren't settled, since r²SCAN puts Lu's 4f levels so high that they make much of the valence-band top, and would take a hole that belongs elsewhere.", "What follows is what came out all the same, and none of it is settled. As the Fermi level rises through the gap, the defect's charge goes from +1 to −2, then −3. (+1/−2) isn't settled: it comes out 0.80 eV above the valence-band top and 4.55 eV below the conduction-band bottom, but would move towards the trapped hole's level by as much as that one is too deep, divided by its change of charge. The crossing (+1/−3) doesn't depend on that, and lies 0.95 eV above the valence-band top. (−2/−3) lies 1.41 eV above the valence-band top and 3.94 eV below the conduction-band bottom: its hole traps itself on a single O (one with 2 Ca and 2 Lu neighbours). That comes from the closed shell's own orbital, counted from the band edge, which avoids the self-interaction that spreads such a carrier. This level moves with that edge, so HSE06's shift is no part of its depth.", "At a charge of −3, its 6 nearest O (at first 2.17 to 2.27 Å away) move about 0.25 Å outwards. At a charge of +1, one O atom nearby moves 1.9 Å, into the empty site, and then has 2 O at 1.49 Å. At a charge of −2 the defect has the trapped hole. 75% of its orbital is on one O. The O's 2 bonds to Lu, of 2.19 Å, lengthen by 0.12 Å, and its 2 bonds to Ca, of 2.38 Å, lengthen by 0.08 Å.", "At a charge of −1 it can rearrange, but the best such structure that was found misses being stable by 0.20 eV where it comes nearest: one O atom nearby moves 1.0 Å towards the site, and then has 1 O at 1.53 Å.", "Formation energy, not settled: −0.11 eV with the Fermi level in mid-gap (4.10 eV at the valence-band top and −8.13 eV at the conduction-band bottom), under the conditions of growth that favour the defect most, with a chemical potential, counted from the element at 0 K, of −8.00 eV for Lu, in equilibrium with O₂ gas at 1000 K and 1 bar and solid Lu₂O₃ from the Materials Project. Under the conditions that favour it least, it costs 8.00 eV more. Where the energy is below zero, the defect would form until it had moved the Fermi level. These energies put the crystal 32 meV per atom above its competing phases of other formulas, so it is taken as level with them, which narrows the chemical potentials' range or fixes them.", "At a charge of −2 the defect can capture an electron from the conduction-band bottom, which frees 3.94 eV. Its luminescence isn't settled, since its levels aren't, so these numbers are only for information. The atoms then move, by 3.1 amu^½ Å in mass-weighted distance, and give 1.03 eV to phonons, so the emission peaks at 2.91 eV. Of that relaxation, 0.35 eV is the correction for the cell's size, mostly for the ions' polarisation beyond it. The motion and its forces are only those within the cell. By the forces that set off that motion, the phonons' mean energy is 48 meV, and so the Huang–Rhys factor is 21. That makes the band 0.52 eV wide at half its height in the cold, and 0.61 eV at 300 K. The two states' parabolas cross 2.1 eV up, which is the classical barrier to capture without light. Any error in HSE06's gap passes into these energies."]}, "run_times": {"this_property": ["Our DFT code, r²SCAN single point (28 atoms, 24 k-points): 21 s on 4 vCPUs (Intel Xeon 6975P-C).", "Our DFT code, HSE06 single point (28 atoms, 12 k-points): 70 s on 16 vCPUs (Intel Xeon).", "Our DFT code, r²SCAN single point with band energies (28 atoms, 81 k-points, bands at 4 k-points): 30 s on 4 vCPUs (Intel Xeon 6975P-C).", "Our DFT code, r²SCAN DFPT Γ-point phonons, permittivity and Born charges with their ground state (28 atoms, 24 k-points, further k-points of its own for the field's response): 1.8 min on 16 vCPUs (AMD EPYC).", "pydefect, finite-size charge corrections, 47 runs: 2 to 5 s each on 4 vCPUs, summing to 2.0 min.", "Its runs, timed or not, include those on the perfect crystal, and any on an element, but not those behind its hull of competing phases."]}}